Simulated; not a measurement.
{"formula": "HfVGe", "space_group": "I4/mmm", "property": "electron–phonon coupling and superconductivity", "method": {"name": "An attempt at harmonic phonons and their coupling to the electrons by linear response in r²SCAN, without spin–orbit coupling, and then at the isotropic Eliashberg equations, with an assumed μ* of 0.13, the conventional value (arXiv:cond-mat/9604124), which we take at the phonons' root mean square energy", "program": "dft", "known_error": "In our tests on 39 superconductors it gave 0.3 to 5.5 times the measured transition temperature, and typically 1.3 times, on 20 its λ was typically 1.5 times the value inferred from experiment, and a few metals that hardly superconduct, or don't, got transitions of up to 12 K."}, "caution": "Some of these results are doubtful; see the notes after them.", "structure": {"cell": {"a": 3.724, "c": 14.387}, "sites": [["Hf", "4e", 0, 0, 0.1769], ["V", "4c", 0, 0.5, 0], ["Ge", "4e", 0, 0, 0.3709]], "relaxed_in": "r²SCAN", "starting_structure": "a calculated one from the Materials Project"}, "values": {"electron_phonon_coupling_lambda": null, "superconducting_temperature_K": null}, "ground_state": {"method": "r²SCAN", "program": "dft", "energy_above_hull_meV_per_atom": 0, "magnetic_order": "antiferromagnetic"}, "notes_on_the_results": {"notes": ["No value is given. The ground state has moments, which a run in PBEsol didn't keep, and this calculation is of the crystal without them.", "The run's numbers follow all the same. They may be far off.", "The DFT code relaxed the crystal again in r²SCAN, where its volume is 1.2% smaller. Linear response gave its harmonic phonons and their coupling to the electrons, on a mesh that stands for a supercell 11 Å wide. The electrons' smearing of 0.4 eV, with which the phonons were calculated, can hide a weak charge-density wave. For the sums over the Fermi surface, the phonons and their coupling were interpolated onto a much denser mesh.", "Coupling: λ = 0.35, with 0.52 states per eV per atom at r²SCAN's Fermi level. The density of states is averaged over much less than 0.1 eV, and a mean over that range differs from it. The phonons that couple have a logarithmic mean of 20.0 meV and a root mean square of 25.1 meV, so λ⟨ω²⟩ = 220 meV². That product goes inversely as the mass of the atoms that move, so it weighs light atoms most, and compares the strength of scattering only between crystals of like masses. The highest phonon is 37.9 meV.", "Phonons under 22.6 meV give half of λ. By wavevector, the 36% of the zone that couples most strongly gives half. The three lowest of the 18 branches give 23%. By the atoms that move, Hf gives 0.11, V gives 0.14 and Ge gives 0.10.", "Transition: the isotropic Eliashberg equations give none down to 0.1 K with an assumed repulsion of μ* = 0.13, and 0.33 K with 0.10. The anisotropic equations, which let the gap vary over the Fermi surface as it can in a clean crystal, and follow the density of states away from the Fermi level, give 0.18 K.", "The coupling makes the electrons 1 + λ = 1.35 times as heavy, and with that their heat capacity over the temperature is γ = 4.94 mJ/(mol K²) per formula unit. The bands alone give a plasma energy of E = 3.8 eV and a Fermi speed of v = 0.41 × 10⁶ m/s, in the mean over directions. With no isotropic transition, no gap, penetration depth or coherence length is given.", "With an eighth of the points on the mesh for the Fermi surface, λ comes out 2% lower. The density of states on the mesh for the Fermi surface is 4% above the converged one, so λ is probably about as much too high. The figure that is given for the states at the Fermi level is the converged one, and not the mesh's. The phonons' own mesh wasn't refined. The phonons were calculated directly at none of the wavevectors that would double the primitive cell, so an instability there could be missed.", "The remaining notes are on the crystal's structure and ground state.", "Only some starts reach its moments, and DFT often gives such a metal moments that the real one lacks, so this one's may not be real."]}, "run_times": {"this_property": ["r²SCAN single point, 2 runs (6 atoms): 5 s (100 k-points) and 13 s (1,125 k-points) on 4 vCPUs (Intel Xeon 6975P-C).", "r²SCAN relaxation (6 atoms, 400 k-points, 6 steps): 9 s on 4 vCPUs (Intel Xeon 6975P-C).", "r²SCAN DFPT electron–phonon coupling with its ground state, Boltzmann resistivity and Eliashberg equations (6 atoms, 9×9×9 k-mesh, 3×3×3 q-mesh, 22×22×22 fine k- and q-mesh): 15 min on 60 vCPUs (AMD EPYC).", "Together these used 15 vCPU-hours."]}}